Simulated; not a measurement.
{"formula": "MgAu2In2", "space_group": "Pmmn", "property": "electric field gradients and quadrupole couplings", "method": {"name": "r²SCAN", "program": "dft", "known_error": "These runs use's own PAW data, which differ from the ground state's."}, "notes": ["The gradients are for atoms at rest. Vzz is the tensor's principal value of largest size. A coupling is the size of eQVzz/h, for the isotope's tabulated quadrupole moment Q (Stone, IAEA, INDC(NDS)-0833, 2021). A site's number counts its element's sites in the structure's order.", "Spin–orbit coupling is left out, which can move the gradients at and beside Au and In. In our tests it moved some heavy elements' by next to nothing, and Bi's in Bi₂Se₃ by over half.", "At Mg, In1 and In2, a coarser mesh of k-points may change the gradient by up to a quarter, or by 0.04 × 10²¹ V/m² where it is small."], "caution": "Some of these results are doubtful; see the notes after them.", "structure": {"origin_choice": 2, "cell": {"a": 4.679, "b": 4.693, "c": 9.665}, "sites": [["Mg", "2a", 0.25, 0.25, 0.1713], ["Au", "2b", 0.25, 0.75, 0.0117], ["Au", "2b", 0.25, 0.75, 0.6653], ["In", "2a", 0.25, 0.25, 0.4967], ["In", "2a", 0.25, 0.25, 0.8242]], "relaxed_in": "r²SCAN", "starting_structure": "a calculated one from the Alexandria database"}, "values": {"sites": {"Mg": {"Vzz_1e21_V_per_m2": -0.63, "asymmetry": 0.87, "isotope": "25Mg", "quadrupole_coupling_size_MHz": 3.05, "highest_NQR_line_MHz": 0.826}, "Au1": {"Vzz_1e21_V_per_m2": 3.9, "asymmetry": 0.16, "Vzz_axis": "along b", "isotope": "197Au", "quadrupole_coupling_size_MHz": 51.6, "highest_NQR_line_MHz": 25.9}, "Au2": {"Vzz_1e21_V_per_m2": -4.45, "asymmetry": 0.78, "Vzz_axis": "along b", "isotope": "197Au", "quadrupole_coupling_size_MHz": 58.9, "highest_NQR_line_MHz": 32.3}, "In1": {"Vzz_1e21_V_per_m2": -4.74, "asymmetry": 0.32, "isotope": "115In", "quadrupole_coupling_size_MHz": 88.5, "highest_NQR_line_MHz": 14.6}, "In2": {"Vzz_1e21_V_per_m2": -6.27, "asymmetry": 0.57, "isotope": "115In", "quadrupole_coupling_size_MHz": 117, "highest_NQR_line_MHz": 19.0}}}, "ground_state": {"method": "r²SCAN", "program": "dft", "energy_above_hull_meV_per_atom": 19, "magnetic_order": "none"}, "notes_on_the_results": {"notes": ["At Au1, a coarser mesh of k-points changes the gradient by 6%.", "By Löwdin's projections in the DFT code, Au1's d orbitals hold 9.74 electrons, and dxy + dx²−y² − (dxz + dyz)/2 − dz² is −0.01, with z along the axis of Vzz; Au2's d orbitals hold 9.65 electrons, and dxy + dx²−y² − (dxz + dyz)/2 − dz² is +0.04, with z along the axis of Vzz. These counts move charge from anions to cations, so they compare only between sites with like neighbours, and to about 0.03 electron. A positive imbalance makes Vzz more positive, but uneven p orbitals, which aren't counted, often outweigh it.", "The gradient at Au1 and Au2 is less sure than the known error says. Those of linear gold(I) were 11 to 38% too small, and those of square-planar gold(III) up to 1.9 mm/s off, most of all where the measured one is near zero.", "Where the asymmetry is near 1, Vzz's sign and axis say little."]}, "run_times": {"this_property": ["r²SCAN single point with electric field gradients (10 atoms, 1,872 k-points): 90 s on 4 vCPUs (Intel Xeon).", "r²SCAN single point with electric field gradients on a coarser k-mesh as a check (10 atoms, 900 k-points): 27 s on 4 vCPUs (Intel Xeon).", "r²SCAN single point (10 atoms, 432 k-points): 39 s on 4 vCPUs (AMD EPYC).", "Together these used 10 vCPU-minutes."]}}